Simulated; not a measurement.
{"film": "amorphous In–Zn oxide (In:Zn = 1:1)", "defect": "one H in an oxygen vacancy", "method": "Plane-wave PAW DFT in VASP 6.6.1, with the potentials In_d, Ga_d_GW, Zn, O and H, at 450 eV, in a periodic amorphous cell of about 72 metal atoms, made self-consistent at the one k-point (¼, ¼, ¼). Each run begins with a rough one in PBEsol, which in a charged cell gives a BRMIX warning, as it starts from neutral atoms. Every run is a single point at a structure that r²SCAN relaxed in our DFT code, in a cell that a learned potential had quenched. A defect's structure is a minimum from a search about one site. It needn't be the lowest there, nor its charge the stable one. The cell has one defect for about 100 O, and a uniform background cancels any charge. Its O are matched to the perfect film's by the least movement, which also names any vacant site, and a distance from the defect is from the nearest of that site and its H. r²SCAN and LAK are meta-GGAs, and HSE06 is a screened hybrid. A shift is a core electron's binding energy, as XPS sees it, less its element's mean in the perfect cell. An initial-state shift has no hole, and is that of the depth of r²SCAN's 1s level, for the metals too. A shift with the hole comes from the cost in total energy of taking an electron from one atom's O 1s, In 3d, Ga 2p or Zn 2p shell and out of the cell, while the valence electrons relax, without spin, and the atoms and the other core electrons are held. That cost less the 1s level's depth is set against its mean over eight O, or two atoms of that metal, drawn at random from the perfect cell, and the difference is added to the initial-state shift. A defect's cell is aligned with the perfect one on the levels of the half of the atoms that lie furthest from the defect. The atoms described are any hydroxyl's O, the nearest metal to any H on metal and, where electrons are trapped, the nearby metal or pair of metals whose spheres gain most s electrons in r²SCAN. Beside an H, those must also match the metals that hold the electrons in our DFT code. If that leaves no O or no metal, the most changed one is added, which is that within 4 Å whose 1s level the defect moves most, up or down. In, Ga and Zn count as bonded to O within 2.65, 2.35 and 2.5 Å, and to H within 2.45, 2.2 and 2.25, and H to O within 1.3.", "film's_making": "The film is modelled by 7 cubic, periodic and stoichiometric cells of 162 atoms, with no surface and no hydrogen of their own. A learned potential cooled each from a melt, at 10 K/ps from 1,900 to 700 K, at no pressure. 5 more of this film's cells were dropped for beginning to crystallise. r²SCAN relaxed the cells to zero pressure, though a cube keeps a shear stress of about 1 GPa, and aged them: it put a vacancy (neutral, and +2) or a proton at each O, or a hydride beside each metal atom, relaxed, undid that and relaxed again, and kept any form that was over 0.04 eV lower with no O–O or metal–metal bond. A wider search can still find lower ones. A sputtered or ALD film isn't made so, and its structure may differ.", "known_errors": "An initial-state shift can have the wrong sign beside a defect: in our first 450 or so defects, r²SCAN's hole added 0.4 to 1.0 eV at a hydroxyl, and took 0.3 to 1.0 eV from a metal with trapped electrons, 0.2 ± 0.1 from a hydride's metal and 0.1 ± 0.2 from an O beside a vacancy. Beside a charged defect that was alone, with no free carriers, the shifts would be roughly 0.2 eV higher for each positive charge and lower for each negative one, which can be 100% of them, and that isn't added. The few drawn atoms leave the zero of the shifts with a hole unsure by about 0.04 eV, or 8% of a shift of 0.5 eV. In five defects' cells, a cutoff of 600 eV or four k-points moved r²SCAN's shifts by at most 0.01 eV, or 2% of their mean size. Between gases, such shifts were within about 5% of those of PySCF with all electrons, though each metal had only two or three gases. No larger cell was tried, and no second code has repeated a film.", "lab_check": "Against hydroxyls' measured O 1s shifts in eight crystalline hydroxides and oxyhydroxides, r²SCAN's were 14% (0.16 eV) off on average, mostly too small, which passes our bar of 25%. LAK's and HSE06's were 12% off. In amorphous InGaZnO₄, ZnGa₂O₄ and ZnAl₂O₄, seven separations of O 1s from a metal's line, less the same in that metal's own oxide, were 92% (0.23 eV) off in r²SCAN, which misses that bar, though the sources themselves scatter by 0.1 to 0.3 eV. The shifts of metal–metal bonds in GaSe and InSe had the right sign and were 33% too small, but are too few for a test. No shift at a vacancy or a hydride was checked.", "series": "XPS shifts: single H atoms in oxygen vacancies in amorphous In–Zn oxide (In:Zn = 1:1)", "cell": {"name": "cell 7, site 147", "atoms_with_no_defect": "In36 Zn36 O90", "side_Å": 12.81, "film's_density_g/cm³": 6.32}, "charge": "+1", "hydrogen_is": "H on metal", "metals_about_the_vacant_site_in_the_perfect_film": "InZn2", "atoms_within_4_Å_of_the_defect_or_described_below,_by_their_numbers_in_this_cell,_xyz_in_Å": "the vacant site: 0.20 0.09 0.05; H 161: 0.00 0.00 0.00; Zn 37: 0.63 -1.36 -0.76; Zn 52: -1.57 0.72 -0.11; In 2: 1.95 1.04 0.99; O 102: 0.62 1.71 2.46; O 103: 2.34 -1.95 0.03; O 127: 1.45 -0.78 2.58; O 73: -1.34 2.47 -1.01; O 141: -0.58 -2.70 -1.43; O 110: -2.81 0.13 -1.50; O 106: 1.99 2.81 -0.18; O 81: 1.51 -1.44 -2.55; Zn 54: -0.24 -1.72 2.82; O 129: -2.70 1.48 1.27; Zn 65: -2.33 -1.70 -1.75; O 116: 3.52 0.50 -0.59; Zn 56: -1.37 1.55 2.77; Zn 60: -1.78 1.53 -2.71; Zn 50: 0.13 3.68 -0.42; O 132: -1.46 -0.30 3.31; Zn 64: 3.27 -1.14 -1.57; Zn 38: 0.94 0.03 -3.62; Zn 71: 3.00 1.97 -1.78; O 79: 1.62 1.79 -3.10; O 104: -1.14 -3.26 1.85", "atoms": [{"line": "O 1s of atom 127", "is": "the most changed O within 4 Å", "neighbours_(and_how_many_O_each_metal_has)": "Zn at 1.95 Å (4 O), Zn at 1.97 Å (4 O), In at 2.09 Å (6 O), In at 2.47 Å (5 O)", "from_the_defect_Å": 2.95, "in_the_perfect_film": "Zn at 1.92 Å (4 O), Zn at 1.92 Å (4 O), In at 2.07 Å (6 O)", "moved_from_there_Å": 0.33, "initial-state_shift_in_r²SCAN_eV": 0.15, "of_which_the_change_from_the_perfect_film_eV": 0.54, "shift_with_the_hole_eV": {"r²SCAN": 0.09, "LAK": 0.08, "HSE06": 0.07}}, {"line": "Zn 2p of atom 37", "is": "the nearest metal to an H on metal", "neighbours": "O at 1.93, 1.97 and 2.00 Å; H at 1.68 Å; nearest metal Zn at 2.77 Å", "from_the_defect_Å": 1.68, "in_the_perfect_film": "O at 1.86, 1.93, 2.00 and 2.02 Å; nearest metal Zn at 2.75 Å", "moved_from_there_Å": 0.14, "initial-state_shift_in_r²SCAN_eV": 1.38, "of_which_the_change_from_the_perfect_film_eV": 1.28, "shift_with_the_hole_eV": {"r²SCAN": 1.01, "LAK": 0.99, "HSE06": 1.05}}], "other_atoms_within_4_Å": {"columns": "the atom (and its neighbours), its distance from the defect in Å, its initial-state shift in r²SCAN, and the change in that from the perfect film, in eV", "rows": ["Zn 52 (3 O and 1 H, was 4 O) 1.73 1.02 1.08", "In 2 (5 O and 1 H, was 5 O) 2.21 0.66 0.68", "O 102 (InZn3) 2.93 0.17 0.26", "O 103 (In2Zn2) 2.95 0.39 0.19", "O 73 (InZn3) 2.99 0.03 0.22", "O 141 (In2Zn2) 3.11 0.50 0.10", "O 110 (Zn4) 3.19 0.21 0.15", "O 106 (In2Zn2) 3.27 0.25 0.12", "O 81 (InZn3) 3.28 0.22 0.12", "Zn 54 (4 O) 3.31 -0.14 0.20", "O 129 (InZn3) 3.32 0.25 0.18", "Zn 65 (4 O) 3.37 -0.03 0.00", "O 116 (In2Zn2) 3.41 0.36 0.31", "Zn 56 (4 O) 3.45 -0.16 0.04", "Zn 60 (4 O) 3.58 0.17 0.07", "Zn 50 (4 O) 3.63 0.01 -0.03", "O 132 (InZn2) 3.64 -0.30 0.10", "Zn 64 (4 O) 3.68 0.47 0.12", "Zn 38 (4 O) 3.74 0.02 -0.05", "Zn 71 (4 O) 3.84 -0.17 0.07", "O 79 (InZn2) 3.85 -0.14 0.00", "O 104 (In2Zn2) 3.91 0.18 0.05"]}, "initial-state_shifts_in_r²SCAN_of_the_cell's_89_O": {"mean_change_from_the_perfect_film_of_the_13_within_4_Å_eV": 0.18, "greatest_eV": {"here": 0.86, "at_the_same_sites_in_the_perfect_film": 0.75}, "number_over_+0.8_eV": {"here": 1, "at_the_same_sites_in_the_perfect_film": 0}}, "rough_addition_to_the_shifts_beside_the_defect_if_it_were_alone,_with_no_background_or_free_carriers,_as_a_point_charge_in_the_film's_calculated_static_permittivity_eV": 0.18, "mean_seconds_for_one_hole_on_16_vCPUs,_with_the_last_two_starting_from_r²SCAN's_orbitals": {"the start in PBEsol": 220, "r²SCAN": 461, "LAK": 594, "HSE06": 2016}, "run_times": ["r²SCAN ground state, with core levels and field gradients, in VASP, 2 runs (162 atoms): 745 to 746 s each on 16 vCPUs (AMD EPYC).", "single points with a core hole in r²SCAN, then LAK, then HSE06, in VASP, 2 runs (162 atoms): 2,476 to 4,108 s each on 16 vCPUs (AMD EPYC, Intel Xeon).", "LAK ground state, with core levels and field gradients, in VASP (162 atoms): 528 s on 16 vCPUs (Intel Xeon).", "HSE06 ground state, with core levels and field gradients, in VASP (162 atoms): 3,317 s on 16 vCPUs (AMD EPYC)."]}